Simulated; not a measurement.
{"property": "how strain changes a hop's barrier", "host": "zircon-type HfSiO4", "formula": "HfSiO4", "defect": "an interstitial Fe", "symbol": "Fe_i", "method": "Plane-wave PAW DFT, in a supercell of 180 sites with one k-point away from Γ, Gaussian smearing of 0.01 eV and no symmetry, at 0 K and without vibrations, dispersion or spin–orbit coupling. The starts are the lowest form and the highest saddle of the lowest path for long-range travel that a search with elastic bands had found in r²SCAN, without strain and with an older build. r²SCAN relaxed the atoms to 0.005 eV/Å without strain, and to 0.01 at each strain of the series. The saddle, to twice those forces, came from a minimum-mode search that tested its curvature and order once but not its ends, and was mostly followed by relaxations across that mode and our own Newton steps along it. HSE06 and PBEsol each moved the atoms again, without strain. Each method has its own lattice and elastic constants, and its cutoff's middle is 570 eV in r²SCAN, 510 eV in HSE06 and 510 eV in PBEsol. Each relaxed cell was searched for lower electronic states, with an open shell's net spin held. A strained one starts from the unstrained structure and magnetic order, so another form may come lower under strain. Dipoles come from the stress less the perfect supercell's, averaged over the defect's own symmetry. Charged formation energies have Kumagai and Oba's correction, with r²SCAN's static permittivity and its slope in the strain. Their dipoles take the band edge's own slope, in place of the program's estimated offset. A barrier is a plain difference of energies.", "known_error": "This kind missed its check against measurements. The main methods missed five measured migration volumes, all small, by 93% of their mean size on average. Only one was in a host with a gap, germanium, where r²SCAN has the right sign but over twice the size. No saddle's anisotropy was checked. A migration volume can depend on the supercell's size, mostly in oxides and Ge. In r²SCAN a larger supercell changed 13 of 77 migration volumes by over 10% and 0.5 Å³, with a median of 19% among those. Ten of them were among the 32 in oxides, and two among the five in Ge.", "definitions": "Strain and stress are positive in tension. The conventional cell's a lies along x and its b in the plane of x and y, and tensors are listed as xx, yy, zz, yz, xz and xy. The elastic dipole is minus the formation energy's slope in the strain, with the atoms' chemical potentials fixed. The relaxation volume is that energy's slope in the pressure, where 1 Å³ is 6.24 meV/GPa. It's the crystal's change of volume at a fixed number of sites. An atom's listed neighbours are only its nearest, and may leave out bonds that are over about a tenth longer. A charged defect's values depend on where its electrons go, and have the Fermi level tied to the valence band's top unless they name the conduction band. Where a strain splits either edge, dipoles and slopes take its mean. The barrier is the saddle's energy over the lowest form's, which needn't lie beside it, and leaves out the defect's formation. The migration dipole is the saddle's less the mean over the lowest form's orientations, and a positive migration volume means that pressure raises the barrier. Under biaxial strain the crystal is a film on the named plane with a free face, and under uniaxial stress a bar along the named direction with free sides, both by linear elasticity. Slopes are for the printed orientation under each equivalent plane or direction. The series takes at each sign the one that lowers the energy most, as if the defect could turn, and does so for the form and the saddle separately, so it gives the easiest copy of this hop, which needn't be enough for long-range travel. The barrier's slopes hold only while a strain splits the lowest form's orientations by less than kT.", "notes": ["This charge needn't be the stable one at a given Fermi level.", "Without strain, one such path runs only along one line, or any equivalent one, and the search found none as low that spreads further.", "All the methods share a supercell and k-point that needn't have the host's symmetry. Where an unpaired electron has nearly equal orbitals to choose from, that can pick one or turn the dipole."], "host_crystal": {"space_group": "I4_1/amd", "a_b_c_Å": {"r²SCAN": [6.581, 6.581, 5.971], "HSE06": [6.591, 6.591, 5.958], "PBEsol": [6.582, 6.582, 5.965]}, "volume_per_atom_Å3": {"r²SCAN": 10.78, "HSE06": 10.78, "PBEsol": 10.77}, "bulk_modulus_GPa": {"r²SCAN": 235, "HSE06": 231, "PBEsol": 226}, "elastic_constants_in_r²SCAN_GPa": {"C11": 448, "C12": 69, "C13": 156, "C33": 501, "C44": 117, "C66": 53}, "band_gap_eV": {"r²SCAN": 5.99, "HSE06": 7.24, "PBEsol": 5.37}, "gap_under_pressure_meV_per_GPa": {"r²SCAN": 24.8, "HSE06": 24.6, "PBEsol": 22.8}}, "lowest_form": {"charge": 3, "net_spin_μB": 5, "structure_in_r²SCAN": {"point_group_within_0.04_Å": "2", "in_words": "One Fe lies between the sites, with 6 O at 1.91 to 2.08 Å and 2 Si at 2.55 Å. The host's other largest moves are O by 0.35 Å and O by 0.35 Å. The largest moments, in μB, are 3.95 on Fe, 0.16 on O, 0.16 on O and 0.13 on O.", "nearest_atoms_Å": ["Fe 0.00 0.00 0.00", "O 1.85 -0.33 0.30", "O -1.85 -0.33 -0.30", "O -0.41 1.61 1.13", "O 0.41 1.60 -1.13", "O -0.37 -1.37 1.51", "O 0.37 -1.37 -1.51", "Si -1.80 -1.64 0.74", "Si 1.80 -1.64 -0.75"]}, "Bader_charges_and_volumes_in_r²SCAN": "Fe +1.77 e and 7.2 Å³; the perfect host's Hf +2.81 e and 9.4 Å³; the perfect host's O -1.53 e and 13.1 Å³; the perfect host's Si +3.32 e and 2.8 Å³", "elastic_dipole_eV": {"r²SCAN": [23.6, 13.6, 13.3, 0.0, -1.4, 0.0], "HSE06": [24.0, 13.5, 13.8, 0.0, -1.4, 0.0], "PBEsol": [21.3, 12.5, 13.1, 0.0, -1.7, 0.0]}, "relaxation_volume_Å3": {"r²SCAN": 11.9, "HSE06": 12.3, "PBEsol": 11.3}, "relaxation_volume_with_the_Fermi_level_at_the_conduction_band_Å3": {"r²SCAN": 23.8, "HSE06": 24.1, "PBEsol": 22.3}}, "saddle": {"charge": 3, "net_spin_μB": 5, "structure_in_r²SCAN": {"point_group_within_0.04_Å": "2", "in_words": "One Fe lies between the sites, with 4 O at 1.86 to 1.92 Å and 1 Si at 2.53 Å. The host's other largest moves are Hf by 0.34 Å. The largest moments, in μB, are 3.92 on Fe, 0.19 on O, 0.19 on O and 0.17 on O.", "nearest_atoms_Å": ["Fe 0.00 0.00 0.00", "O -0.43 1.75 -0.47", "O 1.75 -0.43 0.47", "O -1.62 -0.40 0.94", "O -0.41 -1.63 -0.93", "Si -1.79 -1.78 0.01", "Hf 1.91 1.91 0.00"]}, "Bader_charges_and_volumes_in_r²SCAN": "Fe +1.72 e and 7.7 Å³", "elastic_dipole_eV": {"r²SCAN": [20.6, 20.6, 12.0, -1.5, 1.5, -0.7], "HSE06": [21.1, 21.1, 12.3, -1.5, 1.5, -0.8], "PBEsol": [18.7, 18.7, 12.1, -1.6, 1.6, -0.5]}, "relaxation_volume_Å3": {"r²SCAN": 12.7, "HSE06": 13.3, "PBEsol": 12.1}, "relaxation_volume_with_the_Fermi_level_at_the_conduction_band_Å3": {"r²SCAN": 24.7, "HSE06": 25.1, "PBEsol": 23.1}}, "hop": {"largest_moves_between_its_ends": "Fe by (-0.1, 0.1, -1.5) Å", "barrier_eV": {"r²SCAN": 0.33, "HSE06": 0.38, "PBEsol": 0.24}, "migration_dipole_eV": {"r²SCAN": [2.0, 2.0, -1.3, -1.5, 1.5, -0.7], "HSE06": [2.3, 2.3, -1.6, -1.5, 1.5, -0.8], "PBEsol": [1.8, 1.8, -1.1, -1.6, 1.6, -0.5]}, "migration_volume_Å3": {"r²SCAN": 0.9, "HSE06": 1.0, "PBEsol": 0.8}, "slopes_of_the_barrier": {"meV_per_%_of_biaxial_strain": {"(0 0 1)": {"r²SCAN": -49, "HSE06": -56, "PBEsol": -42}}, "meV_per_%_of_strain_under_uniaxial_stress": {"[1 0 0], [0 1 0]": {"r²SCAN": -23, "HSE06": -27, "PBEsol": -20}}}, "classical_rates_with_an_assumed_prefactor_of_1e13_per_s": {"at_400_°C": {"log10_of_hops_per_s": {"r²SCAN": 10.5, "HSE06": 10.2, "PBEsol": 11.2}, "factor_at_1_GPa_of_pressure": {"r²SCAN": 0.91, "HSE06": 0.9, "PBEsol": 0.92}, "range_of_the_methods_in_decades": 1.0}}}, "agreement_of_the_methods": "Each of the defect's volumes and slopes has 3 methods. Of the 7 that aren't close to zero, they agree on every sign, and their range is a median 9% of the largest size.", "series_in_r²SCAN": {"hydrostatic_pressure": {"volume_change_%": [-1.5, 0.0, 1.5], "pressure_GPa": [3.67, 0.0, -3.39], "lowest_form": {"mean_distance_from_Fe_to_its_6_nearest_O_Å": [1.989, 1.996, 2.002]}, "saddle": {"mean_distance_from_Fe_to_its_4_nearest_O_Å": [1.888, 1.891, 1.894]}, "barrier_eV": [0.349, 0.331, 0.311]}, "biaxial_strain_on_(0 0 1)": {"strain_%": [-2.0, -1.0, 0.0, 1.0, 2.0], "stress_GPa": [-9.27, -4.41, 0.0, 3.98, 7.53], "volume_change_per_unit_strain": 1.38, "lowest_form": {"mean_distance_from_Fe_to_its_6_nearest_O_Å": [1.98, 1.988, 1.996, 2.004, 2.012]}, "saddle": {"mean_distance_from_Fe_to_its_4_nearest_O_Å": [1.878, 1.884, 1.891, 1.899, 1.909]}, "barrier_eV": [0.432, 0.38, 0.331, 0.282, 0.232]}, "uniaxial_stress_along_[1 0 0]_unless_another_is_named": {"strain_%": [-1.0, 0.0, 1.0], "stress_GPa": [-4.13, 0.0, 3.83], "volume_change_per_unit_strain": 0.65, "lowest_form": {"direction": ["[0 1 0]", null, "[1 0 0]"], "mean_distance_from_Fe_to_its_6_nearest_O_Å": [1.99, 1.996, 1.998]}, "saddle": {"mean_distance_from_Fe_to_its_4_nearest_O_Å": [1.888, 1.891, 1.895]}, "barrier_eV": [0.409, 0.331, 0.361]}}, "run_times": ["r²SCAN relaxation and search for lower states of the perfect supercell, in the DFT code (180 atoms): 201 s on 16 vCPUs (AMD EPYC).", "r²SCAN relaxation and search for lower states, in the DFT code (181 atoms): 318 s on 16 vCPUs (AMD EPYC 9755).", "r²SCAN relaxations and searches for lower states under strain of the perfect supercell, in the DFT code, 4 runs (180 atoms): 239 to 641 s each on 16 vCPUs (AMD EPYC).", "r²SCAN relaxations and searches for lower states under strain, in the DFT code (181 atoms): 2,194 s on 16 vCPUs (Intel Xeon 6975P-C).", "r²SCAN saddle search and search for lower states, in the DFT code (181 atoms): 1,602 s on 16 vCPUs (Intel Xeon 6975P-C).", "r²SCAN saddle searches and searches for lower states under strain, in the DFT code (181 atoms): 2,427 s on 16 vCPUs (Intel Xeon 6975P-C).", "HSE06 relaxation and search for lower states of the perfect supercell, in the DFT code (180 atoms): 38 s on one H200.", "HSE06 relaxation and search for lower states, in the DFT code (181 atoms): 51 s on one H100.", "HSE06 saddle search and search for lower states, in the DFT code (181 atoms): 37 s on one H100.", "PBEsol relaxation and search for lower states of the perfect supercell, in the DFT code (180 atoms): 111 s on 8 vCPUs (AMD EPYC).", "PBEsol relaxation and search for lower states, in the DFT code (181 atoms): 317 s on 8 vCPUs (Intel Xeon 6975P-C).", "PBEsol saddle search and search for lower states, in the DFT code (181 atoms): 321 s on 8 vCPUs (AMD EPYC 9755)."]}